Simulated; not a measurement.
{"formula": "CaAg3F12", "space_group": "R-3c", "property": "orbital make-up of the electronic states", "method": {"name": "r²SCAN, with Löwdin's projections of the states", "program": "our DFT code", "known_error": "In our tests on 61 crystals, our DFT code and VASP agreed within 0.05 eV on a centre and 1 point on a share nine times in ten, but another choice of orbitals often changes a share by 10 to 60% of itself, and typically moves a centre by 0.1 eV, or by 0.3 for an early metal's d and 0.7 for a metal's p."}, "notes": ["Our DFT code projects the states on free atoms' orbitals, made orthogonal by Löwdin's method, and our own script averages over energy, so counts and shares are approximate.", "A shell's centre is the mean energy of the middle 80% of its filled states, over all its element's atoms, and its marks are the means around their 10% and 90% points. Its count includes its share of the bonds, so a formally empty shell has one too.", "What a shell has below the lowest energy that is counted, as in the 2s bands of N, O and F, is left out, so its count can be short.", "Energies are from the Fermi level, and states are counted down to −12 eV. A shell may have gaps between its marks, so its centre is a mean and needn't be a level. Weight in a distant band can pull a mark far out, and the centre too.", "Densities of states are of both spins, and are converged to about 5%, except beside narrow peaks and in dips. Those at the Fermi level are averaged over about 0.1 eV, so beside a steep edge they take in its tail.", "The rest of the states lies in shells that aren't named, such as most elements' outer s, or in no orbital, as between the atoms. Most metals' empty p shells aren't projected on, so their neighbours' counts and shares take in part of that weight.", "The empty d shell of Ca is projected on for the shares, and not for the counts.", "The d shell of Ca is wide enough to take in part of the neighbours' states, so its weight at the Fermi level can be too high.", "The remaining notes are on the crystal's structure and ground state.", "Without a U, r²SCAN can turn an insulating oxide or halide with moments into a metal.", "r²SCAN can give a metal moments that are too large, or that the real one lacks, and can choose the wrong order."], "values": {"filled_shells": {"Ag 4d": {"electrons_per_atom": 8.8, "centre_eV": -3.18, "lower_mark_eV": -5.3, "upper_mark_eV": -0.5}, "F 2p": {"electrons_per_atom": 5.5, "centre_eV": -1.91, "lower_mark_eV": -4.5, "upper_mark_eV": -0.4}}, "states_at_the_fermi_level_per_eV_per_atom": 0.79, "mean_states_per_eV_per_atom_in_ranges_from_the_fermi_level": {"−1.5 to 0 eV": 1.54, "−0.3 to 0 eV": 0.88, "0 to 0.3 eV": 0.2, "0 to 1.5 eV": 0.04}, "shares_at_the_fermi_level_percent": {"F 2p": 81, "Ag 4d": 19, "the rest": 1}, "states_at_the_fermi_level_per_eV_per_atom_of_its_element": {"Ag 4d": 0.79, "Ca 3d": 0.023, "F 2p": 0.84}}, "structure": {"cell": {"a": 11.001, "c": 15.202}, "sites": [["Ag", "18e", 0.3463, 0, 0.25], ["Ca", "6b", 0, 0, 0], ["F", "36f", 0.0343, 0.5111, 0.9145], ["F", "36f", 0.0686, 0.1932, 0.5805]], "relaxed_in": "r²SCAN", "starting_structure": "a calculated one from the Alexandria database"}, "ground_state": {"method": "r²SCAN", "program": "our DFT code", "energy_above_hull_meV_per_atom": 96, "magnetic_order": "ferromagnetic", "kind_of_order_is_decided_in_this_method": false}, "notes_on_the_results": {"notes": ["Within 1.5 eV of the Fermi level the density of states, per eV and atom and averaged over about 0.1 eV, is highest (2.74) at −0.40 eV. It stays above half of that from −0.53 to −0.23 eV. Within 1.5 eV of the Fermi level it is lowest (0.000) at +1.10 eV.", "The remaining notes are on the crystal's structure and ground state.", "The ground state's Fermi level lies less than 0.1 eV below a gap of about 2.1 eV, with 2 holes between them for every 32 atoms."]}, "run_times": {"this_property": ["Our DFT code, r²SCAN single point with density of states, 2 runs (32 atoms, 5×5×5 k-mesh, 8×8×8 k-mesh for the density of states, spin-polarised): 2.0 to 2.2 min each on 16 vCPUs (AMD EPYC).", "Of these, the runs added for the analysis of the shells (methods run: r²SCAN) used 33 vCPU-minutes.", "Of these, the runs added for the analysis of the Fermi level (methods run: r²SCAN) used 35 vCPU-minutes.", "A calculation may also rest on runs that weren't added for it."]}}